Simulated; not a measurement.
{"formula": "MgAl2O4", "space_group": "Imma", "property": "band gap", "method": {"name": "HSE06, without phonons or spin–orbit coupling, but for the values that name the coupling", "program": "dft"}, "notes": ["Coordinates of k are in the reciprocal axes of the conventional cell."], "values": {"band_gap_eV": 6.64, "gap_type": "direct", "valence_top_at": "Γ", "conduction_bottom_at": "Γ", "least_direct_gap_eV": 6.64, "band_gap_with_spin_orbit_eV": 6.64}, "structure": {"cell": {"a": 5.65, "b": 5.715, "c": 8.04}, "sites": [["Mg", "4c", 0.25, 0.25, 0.25], ["Al", "4a", 0, 0, 0], ["Al", "4e", 0, 0.25, 0.6345], ["O", "8h", 0, 0.0008, 0.2346], ["O", "8i", 0.2354, 0.25, 0.9966]], "relaxed_in": "r²SCAN", "starting_structure": "a calculated one from the Materials Project"}, "ground_state": {"method": "r²SCAN", "program": "dft", "energy_above_hull_meV_per_atom": 39, "band_gap_eV": 5.65, "magnetic_order": "none"}, "notes_on_the_results": {"notes": ["The valence bands are as high at a point near k = (0, 0.2, 0), to within 0.01 eV.", "Spin–orbit coupling doesn't change the gap in r²SCAN on this structure, and so is taken not to change HSE06's.", "The remaining notes are on the crystal's structure and ground state.", "The crystal lies 39 meV per atom above another structure of this formula, a measured one (COD 9005807) in space group Fd-3m."], "on_the_method": {"known_error": "In our tests on 19 crystals other than halides to which it gave over 6 eV, HSE06 missed the measured gap, mostly an edge of absorption, by 0.65 eV on average, and was usually too narrow."}}, "run_times": {"this_property": ["HSE06 single point with band energies (14 atoms, 48 k-points, bands at 3 k-points): 10 s on 16 vCPUs (AMD EPYC).", "r²SCAN+SOC single point with band energies (14 atoms, 4×4×4 k-mesh, with a search for the band edges over many further k-points): 8 s on 16 vCPUs (AMD EPYC).", "Together these used 4.8 vCPU-minutes.", "Of these, the runs added for a study of the band edges with spin–orbit coupling (methods run: r²SCAN+SOC) used 2.1 vCPU-minutes.", "A calculation may also rest on runs that weren't added for it."]}}